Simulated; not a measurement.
{"formula": "Cr2ZrO7", "space_group": "Pnnm", "property": "magnetic ground state among collinear orders", "method": {"name": "r²SCAN+U (U = 1 eV on Cr)", "program": "dft", "known_error": "On oxides and halides with a U in our tests, it told rightly whether a magnet has a net moment or is an antiferromagnet in 158 of 184, missed measured ordered moments by 0.3 μB on average, and gave an order to 10 of 11 that really have none. Its competing phases and elements may have used any of our builds. Put on one zero, their energies agreed within 0.13 meV per atom in nine of ten, but about one magnetic run in fifty ended in another state."}, "notes": ["The moments are spins alone, and a site's is that within a sphere whose radius is about 0.4 of its atom's shortest bond.", "A label such as O1 counts that element's sites, in the structure's order.", "The polarisation is averaged over about 0.1 eV."], "caution": "Some of these results are doubtful; see the notes after them.", "values": {"magnetic_order": "ferromagnetic", "kind_of_order_is_decided_in_this_method": true, "net_moment_μB_per_formula_unit": 2.0, "magnetisation_T": 0.13, "site_moments_μB": {"Cr": 0.81, "Zr": 0.03, "O1": -0.12}, "spin_polarisation_at_fermi_level_percent": 100, "whole_band_gap_of_the_insulating_spin_eV": 3.01, "list_of_orders": [{"order": "parallel spins", "energy_meV_per_magnetic_atom": 0}, {"order": "spins opposed in none of the Cr–Cr pairs at 3.44 Å, all at 4.82 Å, half at 5.21 Å and 1/3 at 7.47 Å", "energy_meV_per_magnetic_atom": 5.1}, {"order": "spins opposed in none of the Cr–Cr pairs at 3.44 Å, all at 4.82 Å, half at 5.21 Å and none at 7.47 Å", "energy_meV_per_magnetic_atom": 5.5}, {"order": "spins opposed in none of the Cr–Cr pairs at 3.44 Å, none at 4.82 Å, all at 5.21 Å and none at 7.47 Å", "energy_meV_per_magnetic_atom": 6.6}, {"order": "spins opposed in all of the Cr–Cr pairs at 3.44 Å, none at 4.82 Å, half at 5.21 Å and 1/3 at 7.47 Å", "energy_meV_per_magnetic_atom": 112}]}, "structure": {"cell": {"a": 7.205, "b": 8.91, "c": 5.695}, "sites": [["Cr", "4g", 0.1949, 0.3885, 0], ["Zr", "2a", 0, 0, 0], ["O", "2c", 0, 0.5, 0], ["O", "4g", 0.1279, 0.209, 0], ["O", "8h", 0.1823, 0.9272, 0.2584]], "relaxed_in": "r²SCAN+U (U = 1 eV on Cr)", "starting_structure": "a calculated one from the Open Quantum Materials Database"}, "ground_state": {"method": "r²SCAN+U", "program": "dft", "energy_above_hull_meV_per_atom": 119}, "notes_on_the_results": {"notes": ["By their coarse meshes of k-points, the list's energies can be several meV off.", "The pairs that O bridges at over 140° are Cr–O–Cr at 3.44 Å (180°).", "This is the lowest state found from 20 collinear starts. The list's distances and energies, per Cr, are from rougher runs with fewer k-points, on the structure relaxed from parallel spins. With the full k-points, and relaxed only where that promised a gain, the best other state lies 5.0 meV per Cr higher. The gap depends on the magnetic order: on the k-points of the final runs in r²SCAN+U, an order with opposed spins at +5.0 meV per Cr has a gap of about 0.4 eV, where the given order has none. The list leaves out further states, from +31 up.", "The electrons with a U may settle in several states, and this is the lowest that a search found in this cell.", "It is a half-metal, with its gap in the minority spin.", "The crystal comes out as a metal with its U, which suits insulators: a U favours moments, and an order of charges or orbitals that would open a gap can be missed."]}}